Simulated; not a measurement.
{"formula": "VO", "space_group": "Pmmn", "property": "relaxed structure and ground state", "method": {"name": "BEEF-vdW", "program": "VASP 6.6.1", "in_general": "The crystal is relaxed with density functional theory in VASP, a plane-wave PAW code, using BEEF-vdW, a nonlocal van der Waals functional that was trained on molecules, solids and surfaces, with spin. DFT starts from a learned potential's guess (PET-MAD or PET-OMat) where that lies near the starting structure, and from the starting structure too where the guess goes far. A few collinear magnetic orders are tried wherever a moment survives, and the relaxation keeps the starting symmetry unless such an order lowers it. All this is at 0 K, for perfectly ordered crystals, without zero-point energy, spin–orbit coupling or a Hubbard U. VASP gives the energies, forces and stresses, and our own optimiser moves the atoms and the cell, with the stress corrected for the finite cutoff.", "caveats": ["Real VO has many of both its V and its O sites empty. This is the ideal structure, with none empty."]}, "values": {"volume_Å3_per_atom": 9.91, "density_g_per_cm3": 5.61, "formation_energy_eV_per_atom": -1.728, "band_gap_eV": 0.82, "least_direct_gap_eV": 1.12, "magnetic_order": "antiferromagnetic", "net_spin_moment_μB_per_formula_unit": 0.0, "largest_atomic_spin_moment_μB": 1.92}, "structure": {"origin_choice": 2, "cell": {"a": 3.198, "b": 4.253, "c": 2.914}, "sites": [["V", "2a", 0.25, 0.25, 0.1959], ["O", "2b", 0.25, 0.75, 0.2974]], "relaxed_in": "BEEF-vdW", "starting_structure": "a calculated one from the Materials Project", "before_relaxation": {"space_group": "Fm-3m", "cell": {"a": 4.419}, "sites": [["V", "4a", 0, 0, 0], ["O", "4b", 0.5, 0.5, 0.5]]}}, "notes_on_the_results": {"notes": ["Relaxed VO: space group Pmmn, 4 atoms in the primitive cell, 9.91 Å³ per atom, 5.61 g/cm³", "The crystal began in space group Fm-3m with 2 atoms in the primitive cell, and lost some of that symmetry.", "Neighbours: V has 6 O (4 at 2.15 and 2 at 2.18 Å) and 6 V (4 at 2.89 and 2 at 2.91 Å) [VO₆ octahedron, angles 85 to 96°]. O has 6 V (4 at 2.15 and 2 at 2.18 Å).", "Formation energy: −1.728 eV per atom, from bcc V (space group Im-3m) and O₂ molecules.", "Magnetism: antiferromagnetic, with no net moment. Spins are opposed in all of the V–V pairs at 2.89 Å and in all at 2.91 Å. The spins form (001) layers 1.1 to 1.8 Å apart, two up and two down. In the usual cubic axes of the undistorted crystal, they are (110) layers. The pairs that O bridges at over 140° are V–O–V at 4.25 Å (164°), all parallel; and V–O–V at 4.33 Å (179°), all opposed. The moments within atomic spheres, whose radii are about 0.4 of each atom's shortest bond and so grow with it, are V ±1.92 μB.", "This is the lowest state found from 17 collinear starts. On the structure relaxed from parallel spins, rougher runs with fewer k-points give the states these energies in meV per V, by the share of V–V pairs that are opposed: 2/3 at 3.09 Å and 1/3 at 4.37 Å, −384; 2/3 at 3.09 Å and none at 4.37 Å, −344; 7/12 at 3.09 Å and half at 4.37 Å, −334; this order (half at 3.09 Å and 2/3 at 4.37 Å), −316; half at 3.09 Å and all at 4.37 Å, −302; parallel, 0. With each relaxed and with the full k-points, this state lies 467 meV per V below parallel spins. The order that is lowest in the list was relaxed too, and ended clearly higher. The list leaves out further states, from −210 up. In the list, the states at −344 and 0 are metals.", "Band gap (BEEF-vdW): 0.82 eV, indirect. The least direct gap is 1.12 eV. That is in the zone of the magnetic cell, which is twice as large as the crystal's primitive cell and folds its bands."]}, "run_times": {"this_calculation": ["The learned potential PET-OMat, first guess at the structure, which DFT may not use (2 atoms): 6 s on 4 vCPUs (AMD EPYC).", "VASP, BEEF-vdW single point, 25 runs: from 10 s (2 atoms, 9×9×9 k-mesh, light settings) to 2.4 min (8 atoms, 240 k-points, spin-polarised) on 16 vCPUs, summing to 19 min.", "The learned potential PET-OMat, finite-difference Hessian to precondition DFT's relaxation, 11 runs: from 7 s (8 atoms) to 12 s (4 atoms) on 4 vCPUs (AMD EPYC), summing to 1.8 min.", "VASP, BEEF-vdW relaxation, 11 runs (spin-polarised): from 77 s (2 atoms, 13×13×13 k-mesh, 4 steps) to 9.9 min (8 atoms, 128 k-points, 6 steps) on 16 vCPUs, summing to 41 min.", "VASP, BEEF-vdW single point with band energies (8 atoms, 240 k-points, bands at 314 k-points, spin-polarised): 4.1 min on 16 vCPUs (Intel Xeon).", "Together these used 17 vCPU-hours."]}}